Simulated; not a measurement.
{"formula": "Ca3N2", "space_group": "C2/m", "property": "band gap under pressure", "method": {"name": "r²SCAN, from cells of slightly less and more volume with the shape and atoms relaxed, at 0 K", "program": "dft", "known_error": "In our tests of r²SCAN on nine mostly stiff crystals without moments, the gap's dE/d ln V was on average 1.0 eV from the measured one and its dE/dP 7 meV per GPa, though a soft crystal's error per GPa can be many times that."}, "notes": ["The remaining notes are on the crystal's structure and ground state.", "A real form can lie above another if it is made at high pressure or temperature. DFT can also misrank two forms, as r²SCAN puts rutile above anatase, and hcp Co above bcc.", "The gap in r²SCAN is typically 20 to 30% too narrow, by our tests."], "caution": "The crystal's structure or ground state is in some doubt; see the notes after the results.", "values": {"gap_slope_with_pressure_meV_per_GPa": 58.1, "gap_slope_with_log_volume_eV": -4.34, "least_direct_gap_slope_with_log_volume_eV": -4.7, "hydrostatic_bulk_modulus_GPa": 74.8}, "structure": {"cell": {"a": 14.872, "b": 3.777, "c": 9.299, "beta": 100.51}, "sites": [["Ca", "2a", 0, 0, 0], ["Ca", "4i", 0.0302, 0, 0.6597], ["Ca", "4i", 0.2904, 0, 0.3791], ["Ca", "4i", 0.3278, 0, 0.0346], ["Ca", "4i", 0.3732, 0, 0.7216], ["N", "4i", 0.141, 0, 0.4881], ["N", "4i", 0.1825, 0, 0.1305], ["N", "4i", 0.4692, 0, 0.1885]], "relaxed_in": "r²SCAN", "starting_structure": "a calculated one from the Materials Project"}, "ground_state": {"method": "r²SCAN", "program": "dft", "energy_above_hull_meV_per_atom": 39, "band_gap_eV": 1.92, "magnetic_order": "none"}, "notes_on_the_results": {"notes": ["With 2% less and more volume (steps of 0.02 in ln V), and the shape and atoms relaxed, the pressure changes by +1.56 and −1.43 GPa, which is a bulk modulus of 74.8 GPa. Each 1% of volume changes a by 0.42%, b by 0.27% and c by 0.33%, and the angles too.", "The r²SCAN gap changes by +87 meV when squeezed and by −86 meV when stretched, so dE/d ln V is −4.34 eV and dE/dP is 58.1 meV per GPa.", "The least direct gap changes by +94 meV when squeezed and by −93 meV when stretched, so its dE/d ln V is −4.70 eV and its dE/dP is 62.8 meV per GPa.", "The remaining notes are on the crystal's structure and ground state.", "The crystal lies 39 meV per atom above another structure of this formula, one from the Materials Project in space group Ia-3."]}, "run_times": {"this_property": ["r²SCAN relaxation in a fixed cell, 9 runs (15 atoms, 150 k-points): from 7 s (3 steps) to 21 s (4 steps) on 16 vCPUs (AMD EPYC), summing to 2.1 min.", "r²SCAN single point with band energies, 2 runs (15 atoms, bands at 30 k-points): 11 s (36 k-points) and 14 s (48 k-points) on 4 vCPUs (AMD EPYC).", "r²SCAN single point with band energies (15 atoms, 36 k-points, bands at 60 k-points): 10 s on 16 vCPUs (AMD EPYC).", "Together these used 39 vCPU-minutes."]}}